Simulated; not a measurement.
{"film": "amorphous InGaZnO₄ (cooled at 3 K/ps)", "defect": "one added Cl", "series": "Added Cl atoms in amorphous InGaZnO₄ (cooled at 3 K/ps), from site to site", "method": "Plane-wave PAW DFT in our DFT code, at the one k-point (¼, ¼, ¼) and at the film's own fixed lattice. r²SCAN found the structures, with the middle of a smooth cutoff at 330 eV in the searches and then at 540 eV. HSE06, DD-PBE0 and HISS are single points at those structures, at 510 eV. DD-PBE0 has 1/ε∞ = 0.275 of exact exchange, by the film's calculated ε∞, and HISS is a double range-separated hybrid. An even number of electrons was relaxed without spin, and then tested for a lower magnetic state in r²SCAN, but not in the hybrids. \"HSE06, relaxed\" is no single point, but has each structure converged again in HSE06. At each charge DFT relaxed starting structures about the site. Where a first round of those gave a form of the wanted sort, with an even number of electrons, a learned potential proposed more. The lowest form of that sort was taken, which needn't be the lowest in the cell. Where hops were searched, it then settled, step by step, into any lower minimum that it reaches with its charge kept, either over less than 0.2 eV or, if that minimum is no hop away, by a way no higher than its lowest hop. The film wasn't annealed about it. Only the ion Cl⁻ was searched, between the film's atoms or in the place of an O that it pushes out. The first starts lay within about 3.5 Å of the chosen O, and were followed wherever they relaxed to. A formation energy has the Fermi level at the same method's conduction edge, counts Cl from ½Cl₂ at rest, and has Kumagai and Oba's correction for a charge's images. The edges are from a 2×2×2 mesh through Γ. Electrons that spread over more than a quarter of the atoms are the band's, and give no value. Atoms' charges and spins, lengths and harmonic wavenumbers are r²SCAN's, the last with all but the defect's own atoms held. A free energy adds the ideal gases, those atoms' modes and an O₂'s spin states, less the chosen O's three modes for each O of the film that those atoms include or replace, and no other change in the film's vibrations or edges. To see whether the glass itself had relaxed, each of r²SCAN's forms was undone and relaxed, which can miss a gain. A form one hop away wasn't, and may include one. It's the end of a hop that was recorded, and others may end lower. In, Ga and Zn count as bonded to O, F or N within 2.65, 2.35 and 2.5 Å, and to Cl within 0.35 more. Two anions are bonded within 2.1 Å, or 2.3 with Cl. A metal's count of O leaves out an added O₂. Its bond to O is broken or made if it passes that length by 0.15 Å on both sides. Coordinates are in Å from the middle of the defect's anions, or from the O that has most of a lone hole, as are a form's distances to the chosen site and to other forms. The film's change leaves out any atom that is added or taken out, with its bonds.", "film's_making": "The film is modelled by 8 cubic, periodic and stoichiometric cells of 168 atoms, with no surface and no hydrogen of their own. A learned potential cooled each from a melt, at 3 K/ps from 1,900 to 700 K, at no pressure. r²SCAN relaxed the cells to zero pressure, though a cube keeps a shear stress of about 1 GPa, and aged them: it put a vacancy (neutral, and +2) or a proton at each O, or a hydride beside each metal atom, relaxed, undid that and relaxed again, and kept any form that was over 0.04 eV lower with no O–O or metal–metal bond. A wider search can still find lower ones. A sputtered or ALD film isn't made so, and its structure may differ.", "known_errors": "At 30 sites of ten such defects in three compositions, r²SCAN's search was repeated with up to twice the starts and other random shakes. Of their 55 forms, 51 kept their energy within 0.05 eV. The other four differed by 0.3 to 0.5 eV (20 to 35% of r²SCAN's mean gap), two each way, so a search can miss a lower form. In cells four times as large, relaxed again in r²SCAN at the lower cutoff and with no new search, 55 formation energies moved by 0.13 eV, and 39 levels by 0.12 (root mean squares; both about 9% of that gap). Those of charged added O, of two holes and of two trapped electrons moved by up to 0.5. At the same structures, 16 r²SCAN levels differed in VASP by 0.04 eV, and 47 formation energies by 0.08 (root mean squares; 3 and 6% of that gap).", "lab_check": "No energy or level of this defect in an amorphous film was compared with a measurement, so those and their trends with composition are unchecked. In crystals, the enthalpies of making ZnCl₂, GaCl₃ and InCl₃ from their metals' oxides and Cl₂, with O₂ given off, were compared with measured ones, at 298 K and with r²SCAN's harmonic modes. HSE06's were 0.06 eV off for each Cl (a root mean square; 25% of these small enthalpies), within our bar of 0.2 eV, r²SCAN's 28%, DD-PBE0's 24% and HISS's 9%. HSE06's changes between metals were off by 12% of the measured changes, within our bar of 50%. None has dispersion, which would lower these open crystals, so errors may cancel there. HSE06's gap of amorphous InGaZnO₄ is 21% under measured ones, and DD-PBE0's and HISS's are 8 to 9% over.", "cell": {"atoms": "In24 Ga24 Zn24 O96", "side_Å": 12.85, "film's_density_g/cm³": 5.88}, "site": "cell 3, site 72, an O that was chosen at random, apart from its cell's others", "cell's_gap_eV": {"r²SCAN": 1.47, "HSE06": 2.58, "DD-PBE0": 3.52, "HISS": 3.5, "HSE06, relaxed": 2.67}, "calculated_static_permittivity_in_the_correction": 12.8, "charges": [{"charge": "−1", "starting_structures": "54", "it_is": "a chloride ion", "its_anions": [{"atom": "Cl", "its_metals_(and_how_many_O_each_has)": "In at 2.64 Å (5 O), Ga at 2.65 Å (4 O)", "Bader_charge_e": -0.69}], "from_the_chosen_site_Å": 6.25, "film's_change": {"furthest_move": "O by 1.15 Å", "move_over_0.5_Å": "3 O, 1 Ga and 1 Zn", "bonds_broken": "1 Ga–O and 2 Zn–O", "bonds_made": "2 In–O and 3 Zn–O"}, "atoms_within_3.5_Å_xyz": "Cl 0.00 0.00 0.00; In 0.15 2.45 -0.97; Ga -2.56 0.68 -0.01; O -1.84 1.46 -1.63; Zn 1.87 0.23 -2.17; Zn 1.93 -1.86 1.22; O -2.68 -0.86 1.01; O 2.32 1.78 -0.80; O 2.27 -0.11 2.02; O 1.45 -1.61 -2.19; Zn -1.49 -1.03 2.58; In 2.36 1.87 1.40; O -0.73 0.66 3.17; Zn -2.35 -2.33 -0.40; O 0.59 3.13 1.07; O 0.27 -2.03 2.72; O 0.61 1.60 -2.99", "its_own_atoms'_wavenumbers_cm⁻¹": [212, 191, 131], "formation_energy_eV": {"r²SCAN": -1.02, "HSE06": -0.9, "DD-PBE0": -1.37, "HISS": -1.55, "HSE06, relaxed": -0.94}, "of_which_the_images'_correction_in_r²SCAN_eV": 0.13, "to_add_for_a_free_energy_eV": {"against": "1 bar of Cl₂", "100 °C": 0.33}}], "note_on_the_runs": "A run of rough relaxations has up to four, with the time of all and the steps of the longest.", "run_times": ["rough r²SCAN relaxations of a search, in our DFT code, 16 runs (168 to 169 atoms): 112 to 1,773 s each on 4 vCPUs (AMD EPYC, Intel Xeon).", "relaxations with a learned potential, and not DFT (169 atoms): 8 s on one shared H100.", "r²SCAN relaxation and single point, in our DFT code, 2 runs (168 to 169 atoms): 168 to 654 s each on 8 vCPUs (AMD EPYC, Intel Xeon).", "single points in HSE06, DD-PBE0, HISS, with the search for lower states, in our DFT code (169 atoms): 42 s on one H100.", "HSE06 relaxation and single point, in our DFT code (169 atoms): 31 s on one H100.", "r²SCAN force constants by finite differences, in our DFT code, 2 runs (168 to 169 atoms): 272 to 599 s each on 8 vCPUs (AMD EPYC, Intel Xeon).", "the molecule Cl₂ in each method, with its modes, in our DFT code (2 atoms): 314 s on 8 vCPUs (Intel Xeon).", "rough r²SCAN relaxations of a search, in our DFT code (168 atoms): 49 s on 8 vCPUs (AMD EPYC).", "single points in HSE06, DD-PBE0, HISS, with the search for lower states, in our DFT code (168 atoms): 37 s on one H200.", "HSE06 relaxation and single point, in our DFT code (168 atoms): 23 s on one H200.", "single points in r²SCAN, HSE06, DD-PBE0, HISS, with the search for lower states, in our DFT code (168 atoms): 117 s on one H200.", "single points in HSE06, with the search for lower states, in our DFT code (168 atoms): 40 s on one H200."]}